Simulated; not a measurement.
{"formula": "RaRuTeO6", "space_group": "P312", "property": "refractive index and optical absorption", "method": {"name": "r²SCAN by independent particles, moved to HSE06's gap, without excitons, local fields, phonons or spin–orbit coupling", "program": "dft", "known_error": "We have no test on magnets, and in our tests on 54 other crystals with direct gaps over 1.2 eV, it missed the refractive index measured below the gap by 3% on average."}, "notes": ["Spin–orbit coupling, which is left out, may change the gap and this spectrum.", "The onsets share the error of HSE06's gap. In our one test on a magnet of a 4d or 5d metal HSE06's gap was about 2 eV wider than the measured one, and in 44 magnetic insulators of 3d metals it missed by 0.7 eV on average.", "The remaining notes are on the crystal's structure and ground state.", "Nearly all the compounds of Ra from which the hull is built are copies of like elements' compounds, so a missing competing phase is likelier than usual.", "The magnetic orders were compared without spin–orbit coupling, which is strong on Ru, and can change which is lowest.", "r²SCAN can choose the wrong magnetic order, or give one to a crystal that really has none."], "caution": "Some of these results are doubtful; see the notes after them.", "structure": {"cell": {"a": 5.289, "c": 5.94}, "sites": [["Ra", "1a", 0, 0, 0], ["Ru", "1d", "1/3", "2/3", 0.5], ["Te", "1f", "2/3", "1/3", 0.5], ["O", "6l", 0.3936, 0.0064, 0.6866]], "relaxed_in": "r²SCAN", "starting_structure": "a guess, made by putting other elements into another crystal's structure, with its cell estimated from like compounds, by learned potentials and a fit to DFT's volumes"}, "values": {"refractive_index_at_long_wavelengths": 2.06, "electronic_permittivity": 4.24, "refractive_index_at_589_nm": 2.34, "refractive_index_at_589_nm_by_polarisation": {"across c": 2.51, "along c": 1.97}, "birefringence_at_long_wavelengths": 0.207, "birefringence_at_589_nm": 0.541, "abbe_number": null, "onset_of_direct_absorption_at_1_per_μm_eV": 2.26, "onset_above_band_gap_eV": 0.04, "onset_of_direct_absorption_at_10_per_μm_eV": 2.27, "direct_absorption_at_589_nm_per_μm": 0, "efficiency_of_an_ideal_solar_cell_0.5_μm_thick_by_direct_absorption_percent": 16.2}, "ground_state": {"method": "r²SCAN", "program": "dft", "energy_above_hull_meV_per_atom": 0, "magnetic_order": "antiferromagnetic"}, "notes_on_the_results": {"notes": ["Every transition is moved up by 1.49 eV, which makes the least direct gap 2.26 eV, as in HSE06. The band gap in HSE06 is 2.22 eV, and without phonons nothing is absorbed between the two.", "The transition across r²SCAN's least direct gap is weak: its Kane energy 2|p|²/m is 0.11 eV, as a mean over polarisations (0.17 across c and 0.00 along c). No transition at that point up to 3.0 eV higher has a mean Kane energy of 1 eV. But absorption is strong just above that gap, so the transition across the least direct gap doesn't describe the edge.", "Some polarisation reaches 1 per μm at 2.26 eV, and at 2.95 eV all of them do, a spread of 0.69 eV. By axis, it is first reached at 2.26 eV across c and 2.95 eV along c.", "Up to 9 eV, the mean ε₂, smoothed by 0.1 eV, has peaks of 2.6 at 2.4 eV, 3.8 at 5.0 eV, 3.8 at 5.4 eV and 5.4 at 7.6 eV.", "The mean index doesn't rise from 656 nm to 486, where it is 2.21 and 1.86, so it has no Abbe number.", "Sunlight (AM1.5G) offers 10.2 mA/cm² above the band gap of 2.22 eV, of which a film 500 nm thick on a mirror, with no reflection at its front, absorbs 9.1. With only the radiative loss of a perfect absorber with that gap, a film's efficiency would be 16.2%. That is as uncertain as the absorption near the edge.", "The shift exceeds the gap that it corrects, so the strength of the absorption near the edge is uncertain. Where that absorption is strong, the index is uncertain too, even at long wavelengths. In a magnet one shift for all transitions is crude, and those within an ion's own shell, which colour many such crystals, are missing. If p, d or f levels of Te form a band edge, spin–orbit coupling mixes them, which can brighten a weak or forbidden transition, though not one that parity forbids, and can shrink the spread between polarisations.", "The remaining notes are on the crystal's structure and ground state.", "Without a U, the gap in r²SCAN of a compound with moments on an open d shell can be several times too narrow."]}, "run_times": {"this_property": ["HSE06 single point with band energies (18 atoms, 32 k-points, bands at 1 k-point, spin-polarised): 42 s on 32 vCPUs (Intel Xeon).", "r²SCAN single point with independent-particle optics, 2 runs (18 atoms, 196 k-points, spin-polarised): 21 s (1 k-point for the optics, 45 empty bands) and 16 min (80 empty bands, k·p interpolation between the k-points) on 16 vCPUs.", "Together these used 4.9 vCPU-hours."]}}